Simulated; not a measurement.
{"formula": "Li5Co2MnO8", "space_group": "P1", "property": "magnetic ground state among collinear orders", "method": {"name": "r²SCAN+U (U = 2.3 eV on Co and 1.7 eV on Mn)", "program": "dft", "known_error": "On oxides and halides with a U in our tests, it told rightly whether a magnet has a net moment or is an antiferromagnet in 158 of 184, missed measured ordered moments by 0.3 μB on average, and gave an order to 10 of 11 that really have none. Its competing phases and elements may have used any of our builds. Put on one zero, their energies agreed within 0.13 meV per atom in nine of ten, but about one magnetic run in fifty ended in another state."}, "notes": ["The moments are spins alone, and a site's is that within a sphere whose radius is about 0.4 of its atom's shortest bond.", "A label such as Co2 counts that element's sites, in the structure's order.", "In our tests on oxides, the gap in r²SCAN with a U missed measured ones by 0.5 eV on average, and was about as often too wide as too narrow."], "caution": "Some of these results are doubtful; see the notes after them.", "structure": {"cell": {"a": 4.876, "b": 4.956, "c": 5.63, "alpha": 73.25, "beta": 89.95, "gamma": 80.88}, "sites": [["Li", "1a", 0, 0, 0], ["Li", "1a", 0.0041, -0.0011, 0.5065], ["Li", "1a", 0.5185, 0.9973, 0.744], ["Li", "1a", 0.5196, 0.9854, 0.2629], ["Li", "1a", 0.7606, 0.4951, 0.625], ["Co", "1a", 0.2601, 0.4943, 0.3794], ["Co", "1a", 0.7601, 0.495, 0.1319], ["Mn", "1a", 0.2605, 0.4956, 0.871], ["O", "1a", 0.1257, 0.2748, 0.183], ["O", "1a", 0.1557, 0.2656, 0.6911], ["O", "1a", 0.3643, 0.7252, 0.5731], ["O", "1a", 0.3949, 0.7147, 0.0731], ["O", "1a", 0.6211, 0.2756, 0.9502], ["O", "1a", 0.6263, 0.2722, 0.4177], ["O", "1a", 0.8958, 0.714, 0.3056], ["O", "1a", 0.8975, 0.7179, 0.8384]], "relaxed_in": "r²SCAN+U (U = 2.3 eV on Co and 1.7 eV on Mn)", "starting_structure": "a calculated one from the Alexandria database"}, "values": {"magnetic_order": "antiferromagnetic", "kind_of_order_is_decided_in_this_method": true, "net_moment_μB_per_formula_unit": 0.0, "site_moments_μB": {"Co2": [0.93, -0.93], "Mn": [2.56, -2.56], "O1": [0.04, -0.04], "O4": [0.04, -0.04]}, "list_of_orders": [{"order": "the ground state's order (spins opposed in all of the Co2–Mn pairs at 2.85 Å, none at 4.82 Å and none of the Co2–Co2 pairs at 4.96 Å)", "energy_meV_per_magnetic_atom": -7.8}, {"order": "spins opposed in all of the Co2–Mn pairs at 2.85 Å, none at 4.82 Å and all of the Co2–Co2 pairs at 4.96 Å", "energy_meV_per_magnetic_atom": -7.6}, {"order": "spins opposed in all of the Co2–Mn pairs at 2.85 Å, all at 4.82 Å and none of the Co2–Co2 pairs at 4.96 Å", "energy_meV_per_magnetic_atom": -6.7}, {"order": "parallel spins", "energy_meV_per_magnetic_atom": 0}]}, "ground_state": {"method": "r²SCAN+U", "program": "dft", "energy_above_hull_meV_per_atom": 10}, "notes_on_the_results": {"notes": ["By their coarse meshes of k-points, the list's energies can be several meV off.", "Spins are opposed in all of the Co2–Mn pairs at 2.85 Å. The spins form (001) layers 1.4 to 4.0 Å apart, two up and two down.", "This is the lowest state found from 22 collinear starts. The list's distances and energies, per magnetic atom, are from rougher runs with fewer k-points, on the structure relaxed from parallel spins. With the two compared states relaxed and with the full k-points, this state lies 7.9 meV per magnetic atom below parallel spins. The list leaves out further states, from −6.4 up. The atoms that count as magnetic here are half of the Co and all of the Mn.", "The electrons with a U may settle in several states, and this is the lowest that a search found in this cell. A run that starts from free atoms' orbitals, with high parallel spins, ends instead in another insulating state. That lies 121 meV per atom above the lowest state that a search of the orbitals finds, with both on a starting guess that a learned potential had relaxed and DFT hadn't."]}}